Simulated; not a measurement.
{"formula": "Ag3AuO2", "space_group": "R-3m", "property": "phonon spectrum", "method": {"name": "harmonic phonons by finite displacements in r²SCAN", "program": "The DFT code for the forces and phonopy 4.13 for the interpolation, with our own scripts for the force constants and sums", "known_error": "In our tests of r²SCAN on insulators without moments, the highest optical frequency at Γ, without any longitudinal shift, was typically 1.3% from the measured one (91 crystals) and the entropy at 298 K 1.2% (62), with nine in ten within about 6 and 4%, but one soft polar mode was 30% too low."}, "notes": ["The force constants are from frozen waves at 6 distinct wavevectors, on a superlattice that is at least 12 Å across.", "The LO–TO splitting is from Born charges and ε∞ found by perturbation theory with r²SCAN.", "The optical frequencies at Γ are without the shift of the longitudinal modes.", "The sums over the modes are given whether or not the crystal survives to each temperature, and leave out anharmonicity and thermal expansion.", "An instability between the calculated wavevectors could be missed, as could a weak one to a uniform strain.", "The Debye temperature is that of a Debye spectrum with the same mean frequency, and can lie far from the usual one, which rests on the sound waves.", "The dispersion's lines are in the reciprocal axes of the conventional cell, and run from Γ up to the wave that doubles the primitive cell. A point with * is interpolated, which is least sure for the lowest branches, and can make a real mode imaginary. At ζ = 0 the longitudinal modes have their shift for that direction.", "Wavevectors q are in the reciprocal axes of the conventional cell.", "The values leave out spin–orbit coupling.", "The remaining notes are on the crystal's structure and ground state.", "r²SCAN puts Cu's and Ag's filled d levels too high, so such a compound's gap is typically 0.8 to 1.5 eV too narrow, and can close."], "caution": "Some of these results are doubtful; see the notes after them.", "structure": {"cell": {"a": 7.059, "c": 7.408}, "sites": [["Ag", "9d", 0.5, 0, 0.5], ["Au", "3b", 0, 0, 0.5], ["O", "6c", 0, 0, 0.2296]], "relaxed_in": "r²SCAN", "starting_structure": "a calculated one, made by putting other elements into a structure from the Materials Project or the Crystallography Open Database and relaxing it with the learned potential PET-OMat"}, "values": {"has_imaginary_modes": null, "highest_frequency_cm-1": 591, "optical_frequencies_at_gamma_cm-1": [40, 48, 48, 68, 68, 76, 118, 118, 238, 403, 403, 538, 544, 544, 551], "highest_longitudinal_frequency_at_gamma_cm-1": 591, "frequencies_at_zone_boundary_cm-1": {"q = (1/2, 0, 1/2)": [12, 25, 46, 47, 58, 64, 66, 66, 70, 77, 156, 177, 460, 470, 509, 511, 552, 553], "q = (0, 1/2, 1)": [17, 21, 51, 52, 52, 59, 64, 67, 69, 76, 157, 182, 467, 471, 508, 508, 536, 557], "q = (0, 0, 3/2)": [26, 26, 34, 48, 57, 57, 68, 68, 80, 114, 114, 241, 429, 429, 531, 544, 544, 563]}, "dispersion_cm-1": {"(ζ, 0, 0)": {"ζ = 0": [0, 0, 0, 40, 48, 52, 68, 69, 76, 118, 118, 238, 403, 403, 538, 544, 551, 560], "ζ = 3/8*": [8, 12, 45, 47, 49, 58, 63, 67, 74, 108, 129, 202, 422, 449, 530, 536, 546, 549], "ζ = 3/4*": [24, 24, 38, 48, 59, 61, 62, 71, 75, 98, 107, 215, 440, 470, 510, 528, 534, 559], "ζ = 9/8*": [26, 28, 35, 49, 59, 60, 68, 73, 75, 85, 103, 227, 445, 451, 523, 525, 531, 561], "ζ = 3/2": [17, 21, 51, 52, 52, 59, 64, 67, 69, 76, 157, 182, 467, 471, 508, 508, 536, 557]}, "(ζ, ζ, 0)": {"ζ = 0": [0, 0, 0, 40, 48, 52, 68, 69, 76, 118, 118, 238, 403, 403, 538, 544, 551, 560], "ζ = 1/6*": [4, 9, 41, 46, 48, 55, 64, 71, 72, 110, 127, 212, 416, 433, 538, 538, 548, 549], "ζ = 1/4*": [9, 15, 44, 46, 52, 60, 61, 69, 74, 101, 141, 191, 429, 458, 523, 532, 545, 549], "ζ = 1/3*": [13, 23, 42, 47, 53, 57, 64, 67, 76, 91, 160, 173, 443, 480, 503, 524, 541, 553], "ζ = 1/2": [17, 21, 51, 52, 52, 59, 64, 67, 69, 76, 157, 182, 467, 471, 508, 508, 536, 557]}, "(0, 0, ζ)": {"ζ = 0": [0, 0, 0, 40, 48, 48, 68, 68, 80, 118, 118, 239, 403, 403, 538, 544, 544, 591], "ζ = 3/8*": [10, 10, 38, 45, 53, 53, 67, 67, 77, 103, 103, 233, 426, 426, 534, 534, 538, 583], "ζ = 3/4": [22, 22, 36, 61, 63, 63, 70, 70, 72, 82, 82, 229, 453, 453, 518, 518, 532, 567], "ζ = 9/8*": [29, 29, 34, 48, 57, 57, 69, 69, 79, 100, 100, 235, 439, 439, 529, 533, 533, 561], "ζ = 3/2": [26, 26, 34, 48, 57, 57, 68, 68, 80, 114, 114, 241, 429, 429, 531, 544, 544, 563]}}, "density_of_states": {"bin_width_cm-1": 40, "percent_of_modes": [13, 38, 7, 4, 3, 3, 0, 0, 0, 0, 3, 7, 6, 15, 2]}, "mean_frequency_cm-1": 218, "mean_frequency_by_element_cm-1": {"Ag": 93, "Au": 85, "O": 472}, "debye_temperature_of_the_mean_frequency_K": 418, "widest_gap_cm-1": 162, "branch_groups": [{"branches": 12, "range_cm-1": [0, 241], "kinetic_energy_percent": {"Ag": 72, "Au": 24}}, {"branches": 6, "range_cm-1": [403, 591], "kinetic_energy_percent": {"O": 92}}], "zero_point_energy_meV_per_atom": 40.5, "vibrational_free_energy_meV_per_atom": {"50 K": 38, "100 K": 30, "200 K": 2, "298 K": -35, "600 K": -189, "1000 K": -450}, "vibrational_entropy_J_per_K_mol_atoms": {"50 K": 11.0, "100 K": 20.4, "200 K": 32.2, "298 K": 40.3, "600 K": 56.4, "1000 K": 68.8}, "isochoric_heat_capacity_J_per_K_mol_atoms": {"50 K": 11.8, "100 K": 15.2, "200 K": 19.2, "298 K": 21.5, "600 K": 23.9, "1000 K": 24.6}, "isochoric_specific_heat_at_298_K_J_per_g_K": 0.234, "mean_on_site_force_constant_N_per_m": {"Ag": 120, "Au": 203, "O": 225}, "rms_displacement_along_one_axis_at_298_K_Å": null, "rms_displacement_along_one_axis_at_0_K_Å": null, "rms_displacement_by_axis_at_298_K_Å": null}, "ground_state": {"method": "r²SCAN", "program": "dft", "energy_above_hull_meV_per_atom": 21, "magnetic_order": "none"}, "notes_on_the_results": {"notes": ["The zone's boundary is listed only where a wave doubles the cell. The softest mode there has 91% of its kinetic energy on Ag, and moves the atoms mostly perpendicular to c. Ag moves furthest.", "A mode at Γ or on the zone's boundary is too soft, beside the calculation's noise, to be sure of its frequency or that it's real, so the displacements are unsettled and may be far off, and the sums at 50 to 200 K are less sure than the rest."]}, "run_times": {"this_property": ["r²SCAN single point (6 atoms, 800 k-points): 16 s on 4 vCPUs (AMD EPYC).", "r²SCAN single point, 33 runs: from 15 s (6 atoms, 800 k-points) to 90 s (24 atoms, 200 k-points) on 16 vCPUs (AMD EPYC), summing to 21 min.", "r²SCAN DFPT permittivity and Born charges with their ground state (6 atoms, 500 k-points, 10×10×10 k-mesh for the density and further k-points of its own for the field's response): 38 s on 16 vCPUs (AMD EPYC).", "phonopy, phonon spectrum and thermal properties from given force constants (6 atoms): 2 s on 4 vCPUs (Intel Xeon).", "phonopy, phonon density of states from given force constants (6 atoms): 2 s on 4 vCPUs (Intel Xeon).", "phonopy, phonon dispersion from given force constants (6 atoms): 1 s on 4 vCPUs (Intel Xeon).", "Together these used 5.9 vCPU-hours."]}}